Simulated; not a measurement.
{"formula": "KMnSb", "space_group": "P4/nmm", "property": "infrared spectrum", "method": {"name": "r²SCAN+rVV10, from the harmonic vibrations at Γ and the Born charges, with those charges from Berry phases, and with the electronic permittivity in HSE06", "program": "dft", "known_error": "In our tests of r²SCAN on 200 measured infrared and Raman lines of 41 crystals, half of the frequencies were within 1.6% and nine in ten within 7%, soft ones worst, but no intensity was compared with a measurement; none of those tests was on a magnet."}, "notes": ["In our tests HSE06's electronic permittivity was 5% below the measured one in MnO, and 7 to 25% below PBEsol+U's in four oxides.", "By symmetry, the optical modes are 2A1g + B1g + 3Eg, seen in Raman spectra alone; and 2A2u + 2Eu, seen in infrared spectra alone.", "Only a few kinds of bond are examined in naming a mode's motion, so it may also stretch others.", "The lines are at their harmonic, transverse frequencies. Stability away from Γ wasn't calculated. Intensities are areas, averaged over directions and for a mole of the formula as it's written. A relative one has the largest as 100, and is null where symmetry forbids the line. Brackets give the direction of the field that is absorbed. Only the main shares of the kinetic energy are given.", "The values leave out spin–orbit coupling.", "The remaining notes are on the crystal's structure and ground state.", "Without a U, the gap in r²SCAN+rVV10 of a compound with moments on an open d shell can be several times too narrow.", "With spin–orbit coupling a gap in r²SCAN+rVV10 is usually too narrow, so it needn't be nearer the real one than the gap without.", "r²SCAN+rVV10 can choose the wrong magnetic order, or give one to a crystal that really has none."], "structure": {"origin_choice": 2, "cell": {"a": 4.626, "c": 8.114}, "sites": [["K", "2c", 0.25, 0.25, 0.3492], ["Mn", "2a", 0.75, 0.25, 0], ["Sb", "2c", 0.25, 0.25, 0.8073]], "relaxed_in": "r²SCAN+rVV10", "starting_structure": "a measured one from the Crystallography Open Database"}, "values": {"infrared_active_lines": 4, "strongest_line_cm-1": 173, "its_intensity_km_per_mol": 214, "total_intensity_km_per_mol": 316, "highest_polar_longitudinal_frequency_cm-1": 202, "lines": [{"frequency_cm-1": 72, "symmetry": "Eg", "relative_intensity": null, "raman_active": true, "kinetic_energy": "Sb 67%, Mn 20%"}, {"frequency_cm-1": 114, "symmetry": "A2u (∥ c)", "relative_intensity": 28, "raman_active": false, "kinetic_energy": "K 80%, Sb 19%"}, {"frequency_cm-1": 117, "symmetry": "A1g", "relative_intensity": null, "raman_active": true, "kinetic_energy": "Sb 71%, K 29%"}, {"frequency_cm-1": 117, "symmetry": "Eu (⊥ c)", "relative_intensity": 18, "raman_active": false, "kinetic_energy": "K 81%"}, {"frequency_cm-1": 119, "symmetry": "Eg", "relative_intensity": null, "raman_active": true, "kinetic_energy": "K 79%, Mn 19%"}, {"frequency_cm-1": 128, "symmetry": "A1g", "relative_intensity": null, "raman_active": true, "kinetic_energy": "K 71%, Sb 29%"}, {"frequency_cm-1": 152, "symmetry": "B1g", "relative_intensity": null, "raman_active": true, "kinetic_energy": "Mn 100%", "motion": "stretches Mn–Sb"}, {"frequency_cm-1": 173, "symmetry": "Eu (⊥ c)", "relative_intensity": 100, "raman_active": false, "kinetic_energy": "Mn 64%, Sb 35%", "motion": "stretches Mn–Sb"}, {"frequency_cm-1": 173, "symmetry": "Eg", "relative_intensity": null, "raman_active": true, "kinetic_energy": "Mn 61%, Sb 30%", "motion": "stretches Mn–Sb"}, {"frequency_cm-1": 201, "symmetry": "A2u (∥ c)", "relative_intensity": 2, "raman_active": false, "kinetic_energy": "Mn 74%, Sb 24%", "motion": "stretches Mn–Sb"}]}, "ground_state": {"method": "r²SCAN+rVV10", "program": "dft", "energy_above_hull_meV_per_atom": 0, "magnetic_order": "antiferromagnetic"}, "notes_on_the_results": {"notes": ["The Born charges, as means over directions and each element's atoms, are 1.11 for K, 1.16 for Mn and −2.26 for Sb. A line's dipole needn't follow from the mean Born charges, since their principal values run from 0.24 to 1.62 for Mn and from −2.61 to −1.57 for Sb."]}, "run_times": {"this_property": ["r²SCAN+rVV10 finite-difference Γ-point phonons with their ground state (6 atoms, 128 k-points, spin-polarised): 2.1 min on 16 vCPUs (Intel Xeon).", "r²SCAN+rVV10 single point with Berry-phase polarisation, 6 runs (6 atoms, 320 k-points, spin-polarised): 41 to 72 s each on 4 vCPUs, summing to 5.8 min.", "r²SCAN+rVV10 single point with Berry-phase polarisation, 3 runs (6 atoms, 320 k-points, spin-polarised): 14 to 26 s each on 16 vCPUs, summing to 55 s.", "HSE06 single point (6 atoms, 75 k-points, spin-polarised): 53 s on 16 vCPUs (Intel Xeon).", "HSE06 DFPT permittivity and Born charges with their ground state (6 atoms, 75 k-points, further k-points of its own for the field's response, spin-polarised): 8.0 min on 32 vCPUs (Intel Xeon).", "Together these used 5.7 vCPU-hours."]}}